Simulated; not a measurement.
{"formula": "Gd(SeO3)Cl", "space_group": "Pnma", "property": "band gap", "method": {"name": "HSE06, without phonons or spin–orbit coupling", "program": "dft"}, "notes": ["HSE06's band edges were sought on its k-mesh, at points where the ground state's bands lie at or near their edges, and where its own levels pointed to a narrower gap. So a place that symmetry doesn't fix is usually taken from those bands, and is only rough.", "HSE06 with spin–orbit coupling isn't set up here for magnets.", "Coordinates of k are in the reciprocal axes of the conventional cell.", "The remaining notes are on the crystal's structure and ground state.", "r²SCAN can choose the wrong magnetic order, or give one to a crystal that really has none."], "caution": "The crystal's structure or ground state is in some doubt; see the notes after the results.", "structure": {"cell": {"a": 7.345, "b": 7.043, "c": 8.9}, "sites": [["Gd", "4c", 0.1072, 0.25, 0.0389], ["Se", "4c", 0.2122, 0.25, 0.6318], ["Cl", "4c", 0.4416, 0.25, 0.1828], ["O", "4c", 0.2514, 0.25, 0.817], ["O", "8d", 0.1425, 0.5745, 0.0693]], "relaxed_in": "r²SCAN", "starting_structure": "a calculated one from the Materials Project"}, "values": {"band_gap_eV": 6.02, "gap_type": "indirect", "valence_top_at": "zone-boundary point k = (0.5, 0, 0)", "conduction_bottom_at": "near k = (0.33, 0.33, 0.33)", "least_direct_gap_eV": 6.1, "least_direct_gap_at": "near k = (0.33, 0.33, 0.33)", "band_gap_with_spin_orbit_eV": null}, "ground_state": {"method": "r²SCAN", "program": "dft", "energy_above_hull_meV_per_atom": 0, "band_gap_eV": 4.56, "magnetic_order": "antiferromagnetic", "kind_of_order_is_decided_in_this_method": false}, "notes_on_the_results": {"notes": ["The remaining notes are on the crystal's structure and ground state.", "The magnetic order is undecided, since the lowest states are too close to rank with confidence."], "on_the_method": {"known_error": "In our tests on 19 crystals other than halides to which it gave over 6 eV, HSE06 missed the measured gap, mostly an edge of absorption, by 0.65 eV on average, and was usually too narrow."}}, "run_times": {"this_property": ["HSE06 single point with band energies (24 atoms, 3×3×3 k-mesh, bands at 7 k-points, spin-polarised): 2.9 min on 16 vCPUs (Intel Xeon)."]}}